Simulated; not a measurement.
{"formula": "GaHI4", "space_group": "P-1", "property": "Bader charges", "method": {"name": "r²SCAN+rVV10, with Bader's analysis of the density", "program": "our DFT code", "known_error": "In our tests on over 100 crystals, our DFT code's and VASP's mean charges of an element differed by 0.01 e in the median, and by about 0.3 e at most, in perchlorates, where our DFT code's match a calculation with all the electrons."}, "notes": ["Sites are numbered by element in the order of the structure's list, and are given only where an element's atoms differ by 0.05 e or more.", "A Bader charge is not an oxidation state: in a salt it's usually smaller, and in an alloy it also counts how the atoms share the space.", "Our own script averages the atoms' charges, and gives any maximum of the density on a bond between two like atoms of a non-metal or metalloid to those atoms.", "The values leave out spin–orbit coupling.", "The remaining notes are on the crystal's structure and ground state.", "The gap of a halide in r²SCAN+rVV10 is typically 25 to 35% too narrow, by our tests.", "With spin–orbit coupling a gap in r²SCAN+rVV10 is usually too narrow, so it needn't be nearer the real one than the gap without."], "caution": "The crystal's structure or ground state is in some doubt; see the notes after the results.", "values": {"mean_charges_e": {"Ga": 1.04, "H": 0.11, "I": -0.29}, "charges_of_unlike_sites_e": {"I1": -0.39, "I2": -0.13, "I3": -0.25, "I4": -0.38}, "mean_basin_volumes_Å3": {"Ga": 15.7, "H": 5.3, "I": 47.7}}, "structure": {"cell": {"a": 5.873, "b": 7.293, "c": 11.403, "alpha": 75.92, "beta": 71.97, "gamma": 67.15}, "sites": [["Ga", "2i", 0.2832, 0.2174, 0.2422], ["H", "2i", 0.3473, 0.5759, 0.6951], ["I", "2i", 0.1455, 0.9145, 0.3184], ["I", "2i", 0.1155, 0.4616, 0.8024], ["I", "2i", 0.3944, 0.3066, 0.4228], ["I", "2i", 0.6435, 0.1849, 0.0522]], "relaxed_in": "r²SCAN+rVV10", "starting_structure": "a calculated one from the Alexandria database"}, "ground_state": {"method": "r²SCAN+rVV10", "program": "our DFT code", "energy_above_hull_meV_per_atom": 13, "magnetic_order": "none"}, "notes_on_the_results": {"notes": ["The remaining notes are on the crystal's structure and ground state.", "The crystal's relaxation moved far from the starting structure."]}, "run_times": {"this_property": ["Our DFT code, r²SCAN+rVV10 single point with Bader charges (12 atoms, 105 k-points): 22 s on 16 vCPUs (Intel Xeon)."]}}